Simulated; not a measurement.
{"formula": "Cs2KAcCl6", "space_group": "P2_1/c", "property": "orbital make-up of the electronic states", "method": {"name": "r²SCAN+rVV10, with Löwdin's projections of the states", "program": "our DFT code", "known_error": "In our tests on 61 crystals, our DFT code and VASP agreed within 0.05 eV on a centre and 1 point on a share nine times in ten, but another choice of orbitals often changes a share by 10 to 60% of itself, and typically moves a centre by 0.1 eV, or by 0.3 for an early metal's d and 0.7 for a metal's p."}, "notes": ["Our DFT code projects the states on free atoms' orbitals, made orthogonal by Löwdin's method, and our own script averages over energy, so counts and shares are approximate.", "A shell's centre is the mean energy of the middle 80% of its filled states, over all its element's atoms, and its marks are the means around their 10% and 90% points. Its count includes its share of the bonds, so a formally empty shell has one too.", "Energies are from the valence-band top, and states are counted down to −12 eV, or −17 for Cs 5p, K 3p, Ac 6d and Cl 3p. A shell may have gaps between its marks, so its centre is a mean and needn't be a level. Weight in a distant band can pull a mark far out, and the centre too.", "The shares of the highest filled and the lowest empty state are means over any states that are degenerate with them. Those within 0.3 eV can differ, since a flatter band nearby can outweigh that state.", "The empty d shell of Cs isn't projected on, so the other atoms' shares take in part of that weight.", "The d shell of Ac is wide enough to take in part of the neighbours' states, so its weight in the filled states can be too high.", "The f shell of Ac is empty in the free atom, so its count is mixed in from other states, and its weight in the filled states depends much on the projection.", "These states are calculated without spin–orbit coupling, which would split Cs 5p.", "The remaining notes are on the crystal's structure and ground state.", "The gap of a halide in r²SCAN+rVV10 is typically 25 to 35% too narrow, by our tests."], "caution": "Some of these results are doubtful; see the notes after them.", "values": {"filled_shells": {"Cs 5p": {"electrons_per_atom": 6.0, "centre_eV": -5.58, "lower_mark_eV": -5.6, "upper_mark_eV": -5.5}, "K 3p": {"electrons_per_atom": 6.0, "centre_eV": -10.54, "lower_mark_eV": -10.8, "upper_mark_eV": -10.5}, "Ac 6d": {"electrons_per_atom": 1.6, "centre_eV": null, "lower_mark_eV": null, "upper_mark_eV": -0.7}, "Ac 5f": {"electrons_per_atom": 0.5, "centre_eV": -0.55, "lower_mark_eV": -6.4, "upper_mark_eV": -0.2}, "Cl 3p": {"electrons_per_atom": 5.6, "centre_eV": -0.52, "lower_mark_eV": -1.3, "upper_mark_eV": -0.1}}, "shares_within_0.3_eV_of_the_valence_band_top_percent": {"Cl 3p": 96, "Ac 5f": 2, "the rest": 2}, "shares_within_0.3_eV_of_the_conduction_band_bottom_percent": {"Ac 6d": 4, "Cl 3p": 2, "the rest": 95}, "shares_of_the_highest_filled_state_percent": {"Cl 3p": 98, "the rest": 2}, "shares_of_the_lowest_empty_state_percent": {"the rest": 100}}, "structure": {"cell": {"a": 7.815, "b": 8.325, "c": 13.683, "beta": 123.83}, "sites": [["Cs", "4e", 0.2259, 0.0685, 0.7498], ["K", "2a", 0, 0, 0], ["Ac", "2d", 0.5, 0, 0.5], ["Cl", "4e", 0.1552, 0.1884, 0.4552], ["Cl", "4e", 0.2658, 0.7099, 0.4513], ["Cl", "4e", 0.3494, 0.0275, 0.2562]], "relaxed_in": "r²SCAN+rVV10", "starting_structure": "a calculated one from the Alexandria database"}, "ground_state": {"method": "r²SCAN+rVV10", "program": "our DFT code", "energy_above_hull_meV_per_atom": 46, "magnetic_order": "none"}, "notes_on_the_results": {"notes": ["Part of Ac 6d lies far down, among the s bands, which pull its lower mark down to −12.8 eV, and can pull its centre too, which comes out at −3.31 eV, so neither is given as a value.", "The highest energy at which Cs 5p holds most of the states is −5.53 eV, and the next band begins 4.00 eV above that. The highest energy at which K 3p holds most of the states is −10.48 eV, and the next band begins 4.80 eV above that.", "The rest of the states lies in shells that aren't named, such as most elements' outer s, or in no orbital, as between the atoms. At the conduction-band bottom it is so large that the named shells are a poor description. Most metals' empty p shells aren't projected on, so their neighbours' counts and shares take in part of that weight."]}, "run_times": {"this_property": ["Our DFT code, r²SCAN+rVV10 single point with density of states (20 atoms, 36 k-points, 245-point k-mesh for the density of states): 1.7 min on 16 vCPUs (Intel Xeon)."]}}